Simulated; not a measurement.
{"material": "NiSi₂ on AlGaAs₂(001)", "family": "semiconductors under one contact", "design": {"semiconductor": "AlGaAs2", "face": "(001)", "contact": "NiSi2"}, "name": "NiSi₂ on AlGaAs₂(001)", "semiconductor": "AlGaAs2", "semiconductor_face": "(001)", "contact": "NiSi2", "contact_structure": "fluorite type", "contact_space_group": "Fm-3m", "spin": "none, so any magnetic order is left out", "terminating_element": null, "segregated_element": null, "method": "Periodic cells of alternating semiconductor and contact, each with two interfaces and its own orientation of the contact, which takes the strain. The learned potential PET-MAD chose each cell's endings and arrangement. Our DFT code then relaxed all but the semiconductor's middle in r²SCAN (PAW, 480 eV). A barrier joins r²SCAN's Fermi level to the bulk's HSE06 band edges through the electrostatic potential in that middle, with spin–orbit coupling in the valence edge. It and the interface energy are means of the cell's two interfaces. The interface energy is against the bulk semiconductor and the strained contact, whose strain energy is the learned potential's, at the chemical potentials given, which are in the middle of any range that is left free, and against the pure element for any added atoms. That with no reservoir has each cell at the potentials that favour it least, of those that the two crystals allow with the difference between the two mixed elements held as given. A relaxation has settled once its forces are under 0.12 eV/Å and the next step promises under 0.03 eV, or once they are under 0.35 eV/Å and two steps have gained under 0.03 eV.", "check_against_measurements": {"summary": "The calculated electron barriers were compared with 84 published values, for cleanly laid metals and a few silicides on 16 semiconductors, and their difference between two semiconductors under one contact was 0.42 eV off (root mean square), or 0.38 eV without two partly finished cases. Diamond, SiC, GaN and ZnO were then set aside, as their barriers had been 0.6 to 1.2 eV off in separate checks of changing the contact, and on the other eleven it was 0.30 eV off, against 0.58 eV for predicting none, with barriers that were 0.16 eV too low on average, and nearly 0.4 eV on ZnS, ZnTe and CdTe. The difference between two contacts on one III–V crystal was worse than predicting none, and so was that between two nitrides or other such compounds on Si or Ge. On Ge, counting a later comparison, six of the seven contacts that were calculated under 0.35 eV measure 0.49 to 0.60. The ordered alloys, InAs, GaSb, AlSb, AlP, BP, BAs, BeTe, CdSe, the polar faces of CdS, compound contacts on any of these but Si and Ge, hole barriers, interface energies and the effect of changing the face are unchecked.", "properties": {"electron barrier": {"bar": "missed, with an error in a change of 0.42 eV, against a bar of 0.40 and 1.50 for predicting no change, once two partly finished cases are counted", "least_change_taken_as_resolved": "0.45 eV"}}, "failed": {"a barrier's change between two contacts on one III–V crystal": "an error in a change of 0.22 eV, against a bar of 0.40 and 0.17 for predicting no change", "a barrier's change between two nitrides or other such compounds on Si or Ge": "an error in a change of 0.36 eV, against a bar of 0.40 and 0.26 for predicting no change"}}, "notes": ["with one cell, the barrier is that of the arrangement found, and another search could give a different one", "arsenic's chemical potential is against its layers as r²SCAN relaxed them, which lie much further apart than in grey arsenic", "every interface is clean and at 0 K; the search lets the outer 3 to 4 Å of each crystal mix, which for a reactive metal can take up most or all of the contact, as that may be only 11 Å thick", "the search is short and can miss the lowest arrangement, and the barriers have no image lowering or band bending", "the k-mesh is shifted to leave out the zone's centre, so states at a band's very edge aren't sampled; a negative barrier means that the Fermi level lies in the band, and its size is rough", "VASP supplied the band edges' small steps from the k-mesh to the true extrema, and the spin–orbit shift", "the two mixed elements' chemical potentials differ as the energies of formation of AlAs and GaAs do, or as nearly as the contact allows", "AlGaAs₂ is an ordered crystal, which stands for the alloy with equal parts", "a parent compound's calculated gap is 0.2 to 0.4 eV too narrow, so this crystal's is probably narrower than the real alloy's"], "caution": "Some of these results are doubtful; see the notes after them.", "electron_barrier_eV": 1.18, "hole_barrier_eV": 0.56, "hse06_band_gap_eV": 1.74, "interface_energy_J_per_m2": 0.41, "interface_energy_with_no_reservoir_J_per_m2": 0.89, "values_are": "means over the cells", "cells_without_a_result": 0, "barrier_standard_error_eV": 0.14, "barrier_standard_error_is": "from the 0.14 eV by which such a contact's cells usually scatter", "chemical_potentials_against_the_elements_eV": {"Al": -0.79, "Ga": -0.45, "As": -0.45, "Ni": -0.53, "Si": -0.26}, "cells": [{"contact_face": "(100)", "contact_strains_percent": [5.4, 5.4], "area_angstrom2": 64.5, "formula": "Al16As36Ga16Ni24Si40", "electron_barrier_eV": 1.18, "hole_barrier_eV": 0.56, "interface_energy_J_per_m2": 0.41, "k_mesh": [4, 4, 1], "largest_force_eV_per_angstrom": 0.056, "relaxation_settled": true, "thickest_mixed_layer_angstrom": 0.0, "contact_atoms": 64, "contact_atoms_over_3.6_angstrom_from_the_semiconductors": 48, "structure_from_the_learned_potential": {"lattice_angstrom": [[8.029, 0.0, 0.0], [0.0, 8.029, 0.0], [4.014, -4.028, 37.958]], "species": ["Ni", "Ni", "Ni", "Ni", "Si", "Si", "Si", "Si", "Si", "Si", "Si", "Si", "Ni", "Ni", "Ni", "Ni", "As", "As", "As", "As", "Al", "Al", "Al", "Al", "As", "As", "As", "As", "Ga", "Ga", "Ga", "Ga", "As", "As", "As", "As", "Al", "Al", "Al", "Al", "As", "As", "As", "As", "Ga", "Ga", "Ga", "Ga", "As", "As", "As", "As", "Al", "Al", "Al", "Al", "As", "As", "As", "As", "Ga", "Ga", "Ga", "Ga", "As", "As", "As", "As", "Al", "Al", "Al", "Al", "As", "As", "As", "As", "Ga", "Ga", "Ga", "Ga", "As", "As", "As", "As", "Ni", "Ni", "Ni", "Ni", "Si", "Si", "Si", "Si", "Si", "Si", "Si", "Si", "Ni", "Ni", "Ni", "Ni", "Si", "Si", "Si", "Si", "Si", "Si", "Si", "Si", "Ni", "Ni", "Ni", "Ni", "Si", "Si", "Si", "Si", "Si", "Si", "Si", "Si", "Ni", "Ni", "Ni", "Ni", "Si", "Si", "Si", "Si", "Si", "Si", "Si", "Si"], "cartesian_positions_angstrom": [[2.012, 6.02, -15.211], [6.026, 2.005, -15.211], [6.026, 6.02, -15.211], [2.012, 2.005, -15.211], [2.014, 8.027, -13.869], [2.014, 4.012, -13.869], [6.028, 8.027, -13.869], [6.028, 4.012, -13.869], [4.018, 2.009, -13.832], [4.018, 6.023, -13.832], [0.004, 2.009, -13.832], [0.004, 6.023, -13.832], [0.007, 4.016, -12.754], [4.022, 4.016, -12.754], [4.022, 8.03, -12.754], [0.007, 8.03, -12.754], [2.019, 4.021, -11.323], [6.034, 8.036, -11.323], [6.034, 4.021, -11.323], [2.019, 8.036, -11.322], [6.02, 2.016, -9.929], [2.006, 6.03, -9.929], [2.006, 2.016, -9.929], [6.021, 6.03, -9.929], [8.028, 6.026, -8.521], [4.014, 6.026, -8.521], [4.014, 2.011, -8.52], [8.028, 2.011, -8.52], [0.003, 4.019, -7.096], [4.017, 4.019, -7.096], [0.003, 8.033, -7.096], [4.017, 8.033, -7.096], [6.025, 0.001, -5.666], [6.025, 4.015, -5.666], [2.01, 0.0, -5.666], [2.01, 4.015, -5.666], [6.022, 6.022, -4.256], [6.022, 2.007, -4.256], [2.007, 6.022, -4.256], [2.007, 2.007, -4.256], [0.0, 6.022, -2.844], [0.0, 2.007, -2.844], [4.015, 6.022, -2.844], [4.015, 2.007, -2.844], [0.0, 0.0, -1.422], [0.0, 4.015, -1.422], [4.015, 0.0, -1.422], [4.015, 4.015, -1.422], [6.022, 0.0, 0.0], [6.022, 4.015, 0.0], [2.007, 0.0, 0.0], [2.007, 4.015, 0.0], [6.022, 6.022, 1.411], [6.022, 2.007, 1.411], [2.007, 6.022, 1.411], [2.007, 2.007, 1.411], [0.0, 6.022, 2.822], [0.0, 2.007, 2.822], [4.015, 6.022, 2.822], [4.015, 2.007, 2.822], [0.0, 0.0, 4.245], [0.0, 4.015, 4.245], [4.015, 0.0, 4.245], [4.015, 4.015, 4.245], [6.022, -0.004, 5.672], [6.022, 4.011, 5.672], [2.008, -0.004, 5.672], [2.008, 4.011, 5.672], [6.02, 6.018, 7.084], [2.006, 6.018, 7.085], [6.02, 2.003, 7.085], [2.006, 2.003, 7.085], [8.027, 6.014, 8.498], [4.013, 6.014, 8.498], [4.013, 1.999, 8.499], [8.027, 1.999, 8.499], [4.012, 4.005, 9.917], [4.012, 8.02, 9.917], [8.027, 8.02, 9.917], [8.027, 4.005, 9.917], [2.004, 8.019, 11.331], [2.004, 4.004, 11.331], [6.019, 4.004, 11.331], [6.019, 8.019, 11.331], [6.018, 6.01, 12.744], [2.004, 6.01, 12.744], [6.018, 1.995, 12.744], [2.004, 1.995, 12.744], [4.01, 6.014, 13.822], [8.025, 2.0, 13.822], [8.025, 6.014, 13.822], [4.01, 2.0, 13.822], [6.028, 8.017, 13.869], [2.013, 4.002, 13.869], [6.028, 4.002, 13.869], [2.013, 8.017, 13.869], [4.02, 8.02, 15.209], [0.006, 4.005, 15.209], [4.02, 4.005, 15.209], [0.006, 8.02, 15.209], [4.018, 1.997, 16.402], [4.018, 6.012, 16.402], [0.003, 1.997, 16.402], [0.003, 6.012, 16.402], [6.027, 8.019, 16.441], [6.027, 4.004, 16.441], [2.013, 8.019, 16.441], [2.013, 4.004, 16.441], [2.012, 6.01, 17.714], [2.012, 1.996, 17.714], [6.027, 6.01, 17.714], [6.027, 1.996, 17.714], [2.011, 8.018, 18.977], [2.011, 4.004, 18.977], [6.026, 8.018, 18.977], [6.026, 4.004, 18.977], [4.02, 6.009, 18.977], [4.02, 1.995, 18.977], [0.006, 6.009, 18.977], [0.006, 1.995, 18.977], [0.004, 4.001, 20.243], [0.004, 8.015, 20.243], [4.019, 4.001, 20.243], [4.019, 8.015, 20.243], [0.004, 6.008, 21.55], [0.004, 1.994, 21.55], [4.019, 6.008, 21.55], [4.019, 1.994, 21.55], [2.012, 4.001, 21.514], [2.012, 8.016, 21.514], [6.027, 4.001, 21.514], [6.027, 8.016, 21.514]]}, "structure_relaxed_in_r2scan": {"lattice_angstrom": [[8.029, 0.0, 0.0], [0.0, 8.029, 0.0], [4.016, -4.028, 37.906]], "species": ["Ni", "Ni", "Ni", "Ni", "Si", "Si", "Si", "Si", "Si", "Si", "Si", "Si", "Ni", "Ni", "Ni", "Ni", "As", "As", "As", "As", "Al", "Al", "Al", "Al", "As", "As", "As", "As", "Ga", "Ga", "Ga", "Ga", "As", "As", "As", "As", "Al", "Al", "Al", "Al", "As", "As", "As", "As", "Ga", "Ga", "Ga", "Ga", "As", "As", "As", "As", "Al", "Al", "Al", "Al", "As", "As", "As", "As", "Ga", "Ga", "Ga", "Ga", "As", "As", "As", "As", "Al", "Al", "Al", "Al", "As", "As", "As", "As", "Ga", "Ga", "Ga", "Ga", "As", "As", "As", "As", "Ni", "Ni", "Ni", "Ni", "Si", "Si", "Si", "Si", "Si", "Si", "Si", "Si", "Ni", "Ni", "Ni", "Ni", "Si", "Si", "Si", "Si", "Si", "Si", "Si", "Si", "Ni", "Ni", "Ni", "Ni", "Si", "Si", "Si", "Si", "Si", "Si", "Si", "Si", "Ni", "Ni", "Ni", "Ni", "Si", "Si", "Si", "Si", "Si", "Si", "Si", "Si"], "cartesian_positions_angstrom": [[2.01, 6.023, -15.197], [6.025, 2.008, -15.197], [6.025, 6.023, -15.197], [2.01, 2.008, -15.197], [2.011, 8.03, -13.884], [2.011, 4.015, -13.884], [6.026, 8.03, -13.884], [6.026, 4.015, -13.884], [4.017, 2.009, -13.867], [4.017, 6.024, -13.867], [0.002, 2.009, -13.867], [0.002, 6.024, -13.867], [0.004, 4.017, -12.742], [4.018, 4.017, -12.742], [4.018, 8.031, -12.742], [0.004, 8.031, -12.742], [2.01, 4.015, -11.332], [6.025, 8.03, -11.332], [6.025, 4.015, -11.332], [2.01, 8.03, -11.332], [6.024, 2.008, -9.943], [2.009, 6.022, -9.943], [2.009, 2.008, -9.943], [6.024, 6.022, -9.943], [8.031, 6.023, -8.518], [4.016, 6.023, -8.518], [4.016, 2.008, -8.519], [8.031, 2.008, -8.519], [0.001, 4.015, -7.095], [4.016, 4.015, -7.095], [0.001, 8.03, -7.095], [4.016, 8.03, -7.095], [6.023, 0.0, -5.671], [6.023, 4.015, -5.671], [2.008, 0.0, -5.672], [2.008, 4.015, -5.672], [6.022, 6.022, -4.256], [6.022, 2.007, -4.256], [2.007, 6.022, -4.256], [2.007, 2.007, -4.256], [0.0, 6.022, -2.844], [0.0, 2.007, -2.844], [4.015, 6.022, -2.844], [4.015, 2.007, -2.844], [0.0, 0.0, -1.422], [0.0, 4.015, -1.422], [4.015, 0.0, -1.422], [4.015, 4.015, -1.422], [6.022, 0.0, 0.0], [6.022, 4.015, 0.0], [2.007, 0.0, 0.0], [2.007, 4.015, 0.0], [6.022, 6.022, 1.411], [6.022, 2.007, 1.411], [2.007, 6.022, 1.411], [2.007, 2.007, 1.411], [0.0, 6.022, 2.822], [0.0, 2.007, 2.822], [4.015, 6.022, 2.822], [4.015, 2.007, 2.822], [0.0, 0.0, 4.245], [0.0, 4.015, 4.245], [4.015, 0.0, 4.245], [4.015, 4.015, 4.245], [6.022, -0.003, 5.669], [6.022, 4.012, 5.669], [2.007, -0.003, 5.668], [2.007, 4.012, 5.669], [6.022, 6.018, 7.091], [2.007, 6.018, 7.091], [6.022, 2.004, 7.091], [2.007, 2.004, 7.091], [8.029, 6.016, 8.511], [4.014, 6.016, 8.511], [4.014, 2.002, 8.511], [8.029, 2.002, 8.511], [4.014, 4.009, 9.94], [4.014, 8.023, 9.94], [8.028, 8.023, 9.94], [8.028, 4.009, 9.94], [2.007, 8.02, 11.341], [2.007, 4.005, 11.341], [6.022, 4.005, 11.341], [6.022, 8.02, 11.341], [6.025, 6.012, 12.746], [2.01, 6.012, 12.746], [6.025, 1.998, 12.746], [2.01, 1.998, 12.746], [4.017, 6.012, 13.874], [8.032, 1.997, 13.874], [8.032, 6.012, 13.874], [4.017, 1.997, 13.874], [6.025, 8.02, 13.899], [2.011, 4.005, 13.899], [6.025, 4.005, 13.899], [2.011, 8.02, 13.899], [4.018, 8.018, 15.213], [0.003, 4.004, 15.213], [4.018, 4.004, 15.213], [0.003, 8.018, 15.213], [4.018, 1.996, 16.426], [4.018, 6.011, 16.426], [0.003, 1.996, 16.426], [0.003, 6.011, 16.426], [6.025, 8.018, 16.455], [6.025, 4.003, 16.455], [2.011, 8.018, 16.455], [2.011, 4.003, 16.455], [2.01, 6.01, 17.713], [2.01, 1.996, 17.713], [6.025, 6.01, 17.713], [6.025, 1.996, 17.713], [2.011, 8.018, 18.961], [2.011, 4.003, 18.961], [6.026, 8.018, 18.961], [6.026, 4.003, 18.961], [4.018, 6.01, 18.962], [4.018, 1.996, 18.962], [0.003, 6.01, 18.962], [0.003, 1.996, 18.962], [0.004, 4.003, 20.211], [0.004, 8.018, 20.211], [4.019, 4.003, 20.211], [4.019, 8.018, 20.211], [0.004, 6.01, 21.495], [0.004, 1.996, 21.495], [4.019, 6.01, 21.495], [4.019, 1.996, 21.495], [2.011, 4.003, 21.468], [2.011, 8.017, 21.468], [6.026, 4.003, 21.468], [6.026, 8.017, 21.468]]}}], "notes_on_the_results": {"notes": ["in cell 1 the two interfaces together are rich in the semiconductor's anions, as the search could choose among a face's endings and add atoms; a real contact with fewer to draw on could have another barrier", "the search could add or remove atoms at the chemical potentials given, as if from a reservoir, and the interface energy includes what that gained; had the two crystals been their only source, with pure elements left over or the alloy's proportions shifted, the same cells would give 0.89 J/m², or less if those elements reacted in turn", "along (001) this ordered alloy is a stack of pure planes, and the search tried only three of each face's four endings, so which parent compound's layer meets the contact, and a surplus of up to a plane, may come from that limit or from only a slight preference"]}, "run_times": ["structure search with the learned potential PET-MAD, 5 runs (121 to 207 atoms): 589 to 1,123 s each on 16 vCPUs (AMD EPYC).", "r²SCAN relaxation in our DFT code (132 atoms): 123 s on 16 vCPUs (AMD EPYC).", "r²SCAN single point in our DFT code (132 atoms): 453 s on 16 vCPUs (AMD EPYC)."]}